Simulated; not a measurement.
{"formula": "Tl2MnU2Se6", "space_group": "C2/m", "property": "Bader charges", "method": {"name": "r²SCAN+rVV10, with Bader's analysis of the density", "program": "our DFT code", "known_error": "In our tests on over 100 crystals, our DFT code's and VASP's mean charges of an element differed by 0.01 e in the median, and by about 0.3 e at most, in perchlorates, where our DFT code's match a calculation with all the electrons."}, "notes": ["A Bader charge is not an oxidation state: in a salt it's usually smaller, and in an alloy it also counts how the atoms share the space.", "Our own script averages the atoms' charges, and gives any maximum of the density on a bond between two like atoms of a non-metal or metalloid to those atoms.", "Electrons between the atoms, as in an electride, count as an atom's unless the density has a maximum there.", "The values leave out spin–orbit coupling.", "The remaining notes are on the crystal's structure and ground state.", "A partly filled 5f shell has several states in r²SCAN, and a calculation can end in one that is up to 0.1 eV per atom above the lowest, with another gap and another ranking of the magnetic orders.", "The ground state's moments on uranium are the spins alone, without the orbital moments that spin–orbit coupling brings. The real moments on uranium, and their order, may be quite different, or they may vanish.", "r²SCAN puts the filled 5f levels of uranium too high and the empty ones too low, which can close a gap, and then makes its magnetic order unreliable.", "Without a U, r²SCAN+rVV10 can turn an insulating sulfide or selenide with moments into a metal, as r²SCAN did GaV₄S₈ in our tests, though most such metals had no gap in HSE06 either.", "r²SCAN+rVV10 can give a metal moments that are too large, or that the real one lacks, and can choose the wrong order."], "caution": "The crystal's structure or ground state is in some doubt; see the notes after the results.", "structure": {"cell": {"a": 7.021, "b": 12.134, "c": 8.074, "beta": 106.98}, "sites": [["Tl", "4g", 0, 0.1676, 0], ["Mn", "2c", 0, 0, 0.5], ["U", "4h", 0, 0.3336, 0.5], ["Se", "4i", 0.2556, 0, 0.3023], ["Se", "8j", 0.2326, 0.1643, 0.7035]], "relaxed_in": "r²SCAN+rVV10", "starting_structure": "a calculated one from the Alexandria database"}, "values": {"mean_charges_e": {"Tl": 0.59, "Mn": 1.2, "U": 1.93, "Se": -1.04}, "mean_basin_volumes_Å3": {"Tl": 32.0, "Mn": 13.2, "U": 20.7, "Se": 33.8}}, "ground_state": {"method": "r²SCAN+rVV10", "program": "our DFT code", "energy_above_hull_meV_per_atom": 43, "magnetic_order": "ferromagnetic", "kind_of_order_is_decided_in_this_method": false}, "notes_on_the_results": {"notes": ["The basins leave out 2% of the cell, where the density is under 0.001 electrons per bohr³.", "The remaining notes are on the crystal's structure and ground state.", "The magnetic order is undecided, since the lowest states are too close to rank with confidence."]}, "run_times": {"this_property": ["Our DFT code, r²SCAN+rVV10 single point with Bader charges (11 atoms, 294 k-points, spin-polarised): 2.4 min on 16 vCPUs (Intel Xeon)."]}}